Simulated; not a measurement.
{"formula": "Sc6PtAs2", "space_group": "P-62m", "property": "Bader charges", "method": {"name": "r²SCAN, with Bader's analysis of the density", "program": "our DFT code", "known_error": "In our tests on over 100 crystals, our DFT code's and VASP's mean charges of an element differed by 0.01 e in the median, and by about 0.3 e at most, in perchlorates, where our DFT code's match a calculation with all the electrons."}, "notes": ["A Bader charge is not an oxidation state: in a salt it's usually smaller, and in an alloy it also counts how the atoms share the space.", "Our own script averages the atoms' charges, and gives any maximum of the density on a bond between two like atoms of a non-metal or metalloid to those atoms.", "Electrons between the atoms, as in an electride, count as an atom's unless the density has a maximum there.", "The values leave out spin–orbit coupling.", "The remaining notes are on the crystal's structure and ground state.", "r²SCAN can give a metal moments that are too large, or that the real one lacks, and can choose the wrong order."], "values": {"mean_charges_e": {"Sc": 1.34, "Pt": -3.56, "As": -2.24}, "mean_basin_volumes_Å3": {"Sc": 13.3, "Pt": 38.5, "As": 32.9}}, "structure": {"cell": {"a": 7.404, "c": 3.874}, "sites": [["Sc", "3f", 0.409, 0, 0], ["Sc", "3g", 0.7472, 0, 0.5], ["Pt", "1a", 0, 0, 0], ["As", "2d", "1/3", "2/3", 0.5]], "relaxed_in": "r²SCAN", "starting_structure": "a calculated one from the Alexandria database"}, "ground_state": {"method": "r²SCAN", "program": "our DFT code", "energy_above_hull_meV_per_atom": 31, "magnetic_order": "ferromagnetic"}, "run_times": {"this_property": ["Our DFT code, r²SCAN single point with Bader charges (9 atoms, 624 k-points, spin-polarised): 2.0 min on 4 vCPUs (AMD EPYC)."]}}